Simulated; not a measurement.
{"material": "amorphous Y₂₆Zr₂₆La₂₅Hf₂₃ oxide", "family": "amorphous high-κ oxides", "design": {"base": "Zr", "second": "Hf", "second_percent": 23, "third": "La", "third_percent": 25, "fourth": "Y", "fourth_percent": 26, "nitrogen": 0}, "nominal_atomic_percent": {"Hf": 8.38, "La": 9.11, "O": 63.57, "Y": 9.47, "Zr": 9.47}, "method": "One cell of this glass, which learned potentials quenched from the melt and DFT then relaxed. One cell's values scatter about the glass's. Springs kept the hot anions from pairing. So fast a quench leaves more disorder than a real glass has, and the composition may really crystallise or unmix. VASP then calculated the cells in r²SCAN+rVV10 at one k-point, without spin. A cell counts as relaxed if no force is over 0.15 eV/Å. A learned potential proposes how the ions follow a strain or a field, and directions in which it slides are pinned. That can leave one cell's modulus a fifth too high. The moduli are Voigt's averages, an upper bound. Neighbours are counted within 1.32 times the cation's usual distance to its three nearest anions, and their means are over the cations. The mean bond length averages each kind of bond's median. The formation energy is from the elements' crystals and molecules, whose runs had their own cutoff and k-meshes, with no correction. The electrons' responses are plain r²SCAN's. The spectrum is of independent electrons on a finer mesh, with the empty bands raised by HSE06's shift. Tauc's line is fitted where α is 30,000 to 200,000 per cm, and no gap is given where it ends well below the cells' lowest transitions. The index is at 633 nm, from ε∞ in a finite field, with that spectrum's dispersion.", "check_against_measurements": {"summary": "Against measurements on dense films and bulk glasses of oxides and oxynitrides, this method's mean error, and its root-mean-square error in a change, were: density 1% low and 5% (45 cases); Young's modulus 18% low and 21% (29 cases); index 1% high and 3% (34 cases); dielectric constant κ 3% low and 37% (76 cases); Tauc gap 13% low and 23% (31 cases, and 1 with no value). Over amorphous materials of all sorts, they were 1% high and 2% for 50 bond lengths, and 1% high and 13% for 53 coordination numbers. No formation energy or thermal conductivity was compared.", "properties": {"density": {"bar": "met", "least_change_taken_as_resolved": "12%"}, "Young's modulus": {"bar": "missed, with an error in a change of 21% (23% among films), against a bar of 11% and 64% for predicting no change", "least_change_taken_as_resolved": "26%"}, "refractive index": {"bar": "missed, with an error in a change of 4.1% among films, against a bar of 3.5% and 19% for predicting no change", "least_change_taken_as_resolved": "7%"}, "dielectric constant κ": {"bar": "missed, with an error in a change of 37% (45% among films), against a bar of 15% and 90% for predicting no change", "least_change_taken_as_resolved": "57%"}, "Tauc gap": {"bar": "missed, with an error in a change of 23%, against a bar of 9% and 39% for predicting no change", "least_change_taken_as_resolved": "26%"}, "mean bond length": {"bar": "missed, with an error in a change of 2.7% among films, against a bar of 2% and 22% for predicting no change", "least_change_taken_as_resolved": "4%"}, "mean coordination number": {"bar": "missed, with an error in a change of 13% (15% among films), against a bar of 10% and 69% for predicting no change", "least_change_taken_as_resolved": "17%"}}}, "atoms_in_the_cell": {"Hf": 8, "La": 9, "O": 61, "Y": 9, "Zr": 9}, "density_g_per_cm3": 6.611, "youngs_modulus_gpa": 127.885, "mean_coordination": 6.6, "mean_bond_length_angstrom": 2.264, "formation_energy_ev_per_atom": -3.789, "bulk_modulus_gpa": 119.445, "shear_modulus_gpa": 48.384, "failures": [], "structure_from_the_learned_potential": {"cubic_cell_side_angstrom": 11.01, "positions_angstrom": {"Hf": [[5.642, 8.078, 6.264], [8.576, 9.145, 5.758], [10.713, 8.428, 10.26], [9.781, 0.296, 8.082], [3.653, 9.783, 8.319], [8.208, 0.412, 0.313], [0.555, 8.55, 7.082], [3.07, 8.51, 0.603]], "La": [[10.463, 8.781, 2.555], [8.198, 6.205, 0.797], [2.105, 3.541, 4.068], [9.127, 3.256, 6.419], [1.551, 5.262, 7.583], [3.176, 3.354, 10.603], [8.69, 6.333, 8.057], [3.724, 10.851, 5.072], [5.224, 4.018, 6.63]], "O": [[9.785, 10.073, 0.516], [8.134, 0.039, 6.508], [3.131, 0.635, 7.614], [10.298, 4.527, 8.197], [1.575, 3.236, 8.777], [0.265, 7.215, 8.627], [1.386, 9.536, 4.127], [6.707, 6.49, 9.705], [6.722, 10.131, 0.887], [8.806, 7.949, 9.953], [8.734, 4.389, 10.388], [0.363, 1.172, 2.527], [5.796, 6.148, 5.868], [6.128, 6.803, 2.238], [1.137, 9.236, 0.774], [4.995, 8.217, 10.937], [7.407, 8.44, 7.364], [8.078, 10.753, 9.355], [3.826, 5.07, 8.705], [2.903, 4.282, 1.848], [6.699, 1.807, 10.913], [8.018, 4.345, 2.266], [4.797, 7.921, 8.209], [4.312, 8.567, 4.749], [8.97, 10.23, 4.025], [7.273, 4.475, 7.825], [0.117, 4.405, 2.982], [8.561, 2.17, 8.594], [0.019, 1.218, 9.406], [0.687, 3.749, 0.173], [5.201, 10.65, 9.459], [3.239, 5.731, 4.125], [10.923, 9.759, 8.74], [2.975, 3.473, 6.381], [3.141, 6.362, 0.278], [3.967, 10.105, 1.598], [10.438, 10.065, 6.347], [5.489, 2.592, 8.539], [5.713, 4.371, 0.165], [10.557, 6.946, 0.633], [7.029, 8.283, 4.712], [3.55, 7.718, 2.468], [9.045, 6.991, 3.096], [9.833, 7.623, 6.185], [5.196, 10.154, 6.787], [0.931, 7.037, 3.096], [10.828, 1.535, 6.792], [2.43, 9.218, 6.764], [6.607, 2.09, 5.753], [9.333, 1.97, 4.425], [9.632, 1.874, 0.415], [4.653, 2.031, 1.62], [2.577, 8.829, 9.66], [8.67, 5.233, 5.44], [1.953, 1.379, 5.114], [2.913, 1.03, 10.794], [5.517, 4.319, 3.274], [5.843, 10.849, 3.902], [7.631, 1.564, 2.39], [1.306, 6.971, 5.878], [0.478, 4.231, 5.698]], "Y": [[9.729, 2.804, 2.403], [0.012, 0.453, 4.632], [7.209, 5.948, 4.028], [6.438, 0.745, 7.826], [0.703, 0.512, 0.469], [1.039, 5.541, 1.367], [5.658, 8.959, 2.673], [6.766, 8.88, 9.678], [10.565, 5.948, 4.598]], "Zr": [[4.244, 5.732, 2.377], [7.509, 0.852, 4.371], [10.427, 3.182, 9.743], [7.031, 3.498, 9.568], [1.808, 1.989, 7.186], [4.799, 0.456, 0.404], [4.732, 6.485, 9.769], [2.421, 7.745, 4.318], [6.334, 3.141, 1.798]]}}, "structure_relaxed_by_dft": {"cubic_cell_side_angstrom": 10.984, "positions_angstrom": {"Hf": [[5.63, 8.066, 6.252], [8.555, 9.124, 5.745], [10.71, 8.408, 10.237], [9.748, 0.294, 8.069], [3.645, 9.757, 8.31], [8.182, 0.408, 0.349], [0.553, 8.533, 7.062], [3.057, 8.489, 0.62]], "La": [[10.44, 8.769, 2.55], [8.185, 6.207, 0.796], [2.091, 3.519, 4.041], [9.094, 3.246, 6.397], [1.546, 5.253, 7.563], [3.199, 3.34, 10.56], [8.674, 6.326, 8.042], [3.72, 10.825, 5.067], [5.212, 4.012, 6.591]], "O": [[9.754, 10.044, 0.527], [8.096, 0.051, 6.473], [3.121, 0.633, 7.592], [10.272, 4.514, 8.172], [1.571, 3.226, 8.761], [0.265, 7.189, 8.603], [1.351, 9.503, 4.144], [6.699, 6.472, 9.689], [6.686, 10.1, 0.887], [8.791, 7.937, 9.941], [8.715, 4.37, 10.38], [0.363, 1.178, 2.524], [5.776, 6.141, 5.849], [6.12, 6.774, 2.216], [1.132, 9.231, 0.764], [4.964, 8.218, 10.902], [7.399, 8.425, 7.35], [8.06, 10.739, 9.34], [3.807, 5.082, 8.662], [2.908, 4.256, 1.835], [6.691, 1.814, 10.881], [7.999, 4.332, 2.271], [4.789, 7.913, 8.196], [4.299, 8.543, 4.737], [8.952, 10.207, 4.006], [7.258, 4.462, 7.8], [0.118, 4.397, 2.973], [8.531, 2.166, 8.561], [0.032, 1.207, 9.364], [0.699, 3.712, 0.182], [5.192, 10.629, 9.434], [3.228, 5.701, 4.129], [10.893, 9.732, 8.715], [2.974, 3.462, 6.356], [3.115, 6.345, 0.278], [3.944, 10.076, 1.614], [10.396, 10.047, 6.342], [5.45, 2.607, 8.547], [5.676, 4.372, 0.168], [10.541, 6.922, 0.627], [7.003, 8.277, 4.693], [3.556, 7.684, 2.464], [9.019, 6.983, 3.091], [9.817, 7.609, 6.157], [5.184, 10.123, 6.779], [0.937, 7.016, 3.075], [10.794, 1.529, 6.764], [2.434, 9.184, 6.749], [6.57, 2.09, 5.74], [9.3, 1.977, 4.4], [9.62, 1.855, 0.393], [4.645, 2.021, 1.614], [2.554, 8.794, 9.64], [8.65, 5.239, 5.44], [1.954, 1.371, 5.092], [2.911, 1.01, 10.754], [5.505, 4.288, 3.288], [5.822, 10.835, 3.884], [7.628, 1.537, 2.354], [1.303, 6.947, 5.861], [0.472, 4.202, 5.686]], "Y": [[9.715, 2.799, 2.38], [0.006, 0.457, 4.625], [7.195, 5.933, 4.018], [6.415, 0.761, 7.823], [0.709, 0.529, 0.458], [1.049, 5.524, 1.352], [5.645, 8.93, 2.674], [6.758, 8.856, 9.652], [10.543, 5.928, 4.58]], "Zr": [[4.241, 5.698, 2.383], [7.491, 0.847, 4.37], [10.405, 3.172, 9.716], [7.011, 3.506, 9.546], [1.794, 1.988, 7.163], [4.789, 0.44, 0.41], [4.714, 6.472, 9.761], [2.416, 7.722, 4.309], [6.326, 3.131, 1.785]]}}, "run_times": ["melt and quench on the learned potential PET-MAD-S 1.6 (with VASP's single points, to correct its pressure), 6 runs (96 to 99 atoms): 7,397 to 14,167 s each on 4 vCPUs (AMD EPYC).", "r²SCAN+rVV10 relaxation in VASP, 6 runs (96 to 99 atoms): 425 to 1,231 s each on 16 vCPUs (AMD EPYC, Intel Xeon).", "r²SCAN response to a field in VASP, 4 runs (96 to 99 atoms): 2,444 to 4,095 s each on 16 vCPUs (AMD EPYC).", "r²SCAN+rVV10 force constants in VASP, 4 runs (96 to 99 atoms): 714 to 1,857 s each on 16 vCPUs (AMD EPYC, Intel Xeon).", "r²SCAN+rVV10 elastic constants in VASP, 6 runs (96 to 99 atoms): 1,288 to 3,634 s each on 16 vCPUs (AMD EPYC, Intel Xeon).", "HSE06 levels in VASP, 4 runs (96 to 99 atoms): 315 to 527 s each on 16 vCPUs (AMD EPYC, Intel Xeon).", "r²SCAN optical spectrum in VASP, 4 runs (96 to 99 atoms): 710 to 2,157 s each on 16 vCPUs (AMD EPYC, Intel Xeon)."]}